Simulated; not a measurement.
{"formula": "ScMn6Sn4Ge2", "space_group": "Amm2", "property": "relaxed structure and formation energy", "method": {"name": "r²SCAN", "program": "dft", "known_error": "On magnetic metals in our tests, it missed measured formation enthalpies by 0.08 eV per atom and volumes by 2% on average. Its competing phases and elements may have used any of our builds. Put on one zero, their energies agreed within 0.13 meV per atom in nine of ten, but about one magnetic run in fifty ended in another state."}, "notes": ["A learned potential took the relaxation's first steps, and DFT finished it. No distortion of lower symmetry was looked for, except any that an order of spins or orbitals brings, so the crystal may be unstable against one.", "The values with spin–orbit coupling rest on a further run, with no atom moved and the spins started along c. All the others leave it out.", "The hull is built from a list of measured and predicted phases of these elements, in the same method. Most of those were relaxed by a learned potential and then loosely by DFT, which in a few left the potential's cell as it was.", "In our tests the cohesive energies of 22 transition metals missed by 0.4 eV per atom on average, and a compound carries its elements' errors in proportion.", "The states at the Fermi level are averaged over about 0.1 eV.", "A label such as Mn1 counts that element's sites, in the structure's order.", "r²SCAN puts grey tin, the reference for Sn, about 0.1 eV per atom too far below white tin, the metal (against the real difference in Mehl et al., arXiv:2010.07168). So a metal's formation energy can be about 0.1 eV too high for each Sn atom, as our fit to measured intermetallics also finds, with a wide scatter. That changes its energy above the hull only where elemental Sn is a competing phase.", "r²SCAN can give a metal moments that are too large, or that the real one lacks, and can choose the wrong order.", "r²SCAN's large moments on Mn made several metals' volumes over 5% too large in our tests."], "caution": "Some of these results are doubtful; see the notes after them.", "values": {"formation_energy_eV_per_atom": -0.167, "energy_above_hull_meV_per_atom": 58, "cohesive_energy_eV_per_atom": 3.57, "band_gap_eV": 0.0, "states_at_fermi_level_per_eV_per_atom": 0.42, "unenhanced_sommerfeld_coefficient_mJ_per_K2_per_mol_of_atoms": 0.99, "density_g_per_cm3": 7.19, "volume_Å3_per_atom": 17.67, "magnetic_order": "antiferromagnetic", "kind_of_order_is_decided_in_this_method": true, "net_moment_μB_per_formula_unit": 0.0, "formation_energy_with_spin_orbit_eV_per_atom": -0.166, "band_gap_with_spin_orbit_eV": 0.0, "states_at_fermi_level_with_spin_orbit_per_eV_per_atom": 0.42, "dimensions_of_bonding": 3, "is_polar": false, "nearest_neighbours_Å": {"Mn–Ge": 2.57, "Mn–Sn": 2.77, "Sc–Sn": 2.89}, "neighbours": {"Sc": "8 Sn at 2.89 to 3.24 Å", "Mn1 and Mn2": "2 Ge at 2.57 to 2.62 Å, 4 Mn at 2.77 to 2.79 Å and 4 Sn at 2.77 to 2.88 Å", "Sn1 and Sn2": "6 Mn at 2.77 to 2.80 Å, 3 Sn at 3.16 to 3.23 Å and 3 Sc at 3.19 to 3.24 Å", "Sn3": "6 Mn (2 at 2.82, 2 at 2.84 and 2 at 2.88 Å), 1 Sn at 2.82 Å and 1 Sc at 2.89 Å", "Ge1 and Ge2": "6 Mn at 2.57 to 2.62 Å"}, "shortest_distances_of_other_pairs_Å": {"Ge–Ge": 3.14, "Sn–Ge": 3.38, "Sc–Mn": 3.56}, "lowest_mixture_of_other_formulas": [{"formula": "Mn3Sn2", "space_group": "Pnma", "share_of_atoms": 0.427, "formation_energy_eV_per_atom": -0.062, "structure_is_from": "the Materials Project"}, {"formula": "ScMnGe", "space_group": "Pnma", "share_of_atoms": 0.231, "formation_energy_eV_per_atom": -0.687, "structure_is_by_analogy": true}, {"formula": "Mn5Ge3", "space_group": "P6_3/mcm", "share_of_atoms": 0.205, "formation_energy_eV_per_atom": -0.193, "structure_is_from": "the Materials Project"}, {"formula": "Sn", "share_of_atoms": 0.137}], "energy_above_that_mixture_meV_per_atom": 58}, "structure": {"cell": {"a": 8.605, "b": 5.565, "c": 9.595}, "sites": [["Sc", "2a", 0, 0, 0], ["Mn", "4c", 0.2688, 0, 0.4981], ["Mn", "8f", 0.2619, 0.2489, 0.2482], ["Sn", "2a", 0, 0, 0.3329], ["Sn", "2a", 0, 0, 0.662], ["Sn", "4c", 0.3363, 0, 0.0015], ["Ge", "2b", 0.5, 0, 0.3212], ["Ge", "2b", 0.5, 0, 0.6698]], "relaxed_in": "r²SCAN", "before_relaxation": {"source": "a calculated one from the Open Quantum Materials Database", "space_group": "P6/mmm", "cell": {"a": 5.349, "c": 8.568}, "sites": [["Sc", "1a", 0, 0, 0], ["Mn", "6i", 0.5, 0, 0.2615], ["Sn", "2c", "1/3", "2/3", 0], ["Sn", "2e", 0, 0, 0.3341], ["Ge", "2d", "1/3", "2/3", 0.5]]}}, "notes_on_the_results": {"notes": ["The crystal's structure is within 0.1 Å of space group Cmmm.", "The crystal's relaxation began in space group P6/mmm with 13 atoms in the primitive cell, and didn't keep that symmetry.", "The formation energy is relative to hcp Sc (ferromagnetic in r²SCAN, unlike the real metal; the moments lower that metal by about 40 meV per Sc atom), antiferromagnetic δ-Mn (lower in r²SCAN than its usual form), grey Sn and diamond Ge.", "Another structure of this formula, one from the Materials Project in space group P6/mmm, lies 45 meV per atom below the crystal. That structure has a formation energy of −0.212 eV per atom and 17.4 Å³ per atom, and is listed with 13 atoms in its primitive cell. On its own mesh of k-points, that structure's gap is zero in r²SCAN.", "Against the structure on which the magnetic orders were first compared, the lowest one's relaxation strains the crystal by up to 1.2% and shifts atoms by up to 0.10 Å."]}, "run_times": {"relaxation_and_ground_state": ["The learned potential PET-OMat, first guess at the structure, which DFT may not use (13 atoms): 12 s on 4 vCPUs (AMD EPYC).", "r²SCAN single point (13 atoms, 75 k-points, spin-polarised): 4.9 min on 4 vCPUs (Intel Xeon).", "r²SCAN relaxation, 4 runs (spin-polarised): from 32 s (13 atoms, 486 k-points, 5 steps) to 2.0 min (26 atoms, 96 k-points, 6 steps) on 16 vCPUs (Intel Xeon), summing to 4.4 min.", "r²SCAN single point, 3 runs (13 atoms, spin-polarised, light settings): from 33 s (192 k-points) to 50 s (196 k-points) on 4 vCPUs (Intel Xeon), summing to 2.0 min.", "r²SCAN single point, 12 runs (spin-polarised): from 13 s (26 atoms, 98 k-points, light settings) to 99 s (26 atoms, 300 k-points) on 16 vCPUs (Intel Xeon), summing to 6.3 min.", "r²SCAN single point with band energies (26 atoms, 300 k-points, bands at 120 k-points, spin-polarised): 2.6 min on 16 vCPUs (Intel Xeon).", "r²SCAN single point with density of states (26 atoms, 54 k-points, 432-point k-mesh for the density of states, spin-polarised): 88 s on 16 vCPUs (Intel Xeon).", "r²SCAN+SOC single point with density of states (26 atoms, 54 k-points, 432-point k-mesh for the density of states): 5.0 min on 16 vCPUs (Intel Xeon).", "Together these used 5.7 vCPU-hours."]}}